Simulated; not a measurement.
{"formula": "KVMo2O8", "space_group": "C2/c", "property": "relaxed structure and formation energy", "method": {"name": "r²SCAN+U (U = 1 eV on V and 2.7 eV on Mo)", "program": "dft", "known_error": "On oxides and halides with a U in our tests, it missed measured formation enthalpies by 0.03 eV per atom and volumes by 1% on average. Its competing phases and elements may have used any of our builds. Put on one zero, their energies agreed within 0.13 meV per atom in nine of ten, but about one magnetic run in fifty ended in another state."}, "notes": ["A learned potential took the relaxation's first steps, and DFT finished it. No distortion of lower symmetry was looked for, except any that an order of spins or orbitals brings, so the crystal may be unstable against one.", "The hull is built from a list of measured and predicted phases of these elements, in the same method. Most of those were relaxed by a learned potential and then loosely by DFT, which in a few left the potential's cell as it was.", "The energies of the metals with a U, and of O₂, F₂ and Cl₂, each have a shift that is fitted to measured formation enthalpies.", "A label such as O1 counts that element's sites, in the structure's order.", "The formation energy is relative to bcc K, V's fitted energy, Mo's fitted energy and O₂'s fitted energy.", "In our tests on oxides, the gap in r²SCAN with a U missed measured ones by 0.5 eV on average, and was about as often too wide as too narrow.", "r²SCAN+U can choose the wrong magnetic order, or give one to a crystal that really has none."], "caution": "Some of these results are doubtful; see the notes after them.", "values": {"formation_energy_eV_per_atom": -2.172, "energy_above_hull_meV_per_atom": 3, "band_gap_eV": 1.31, "gap_is_direct": true, "least_direct_gap_eV": 1.31, "density_g_per_cm3": 3.42, "volume_Å3_per_atom": 16.58, "magnetic_order": "ferromagnetic", "kind_of_order_is_decided_in_this_method": false, "net_moment_μB_per_formula_unit": 2.0, "dimensions_of_bonding": 3, "is_polar": false, "nearest_neighbours_Å": {"Mo–O": 1.72, "V–O": 1.96, "K–O": 2.74}, "neighbours": {"K": "8 O at 2.74 to 3.01 Å", "V": "6 O (2 at 1.96, 2 at 1.98 and 2 at 2.05 Å) [VO₆ octahedron]", "Mo": "4 O at 1.72 to 1.81 Å [MoO₄ tetrahedron]", "O1": "1 Mo at 1.72 Å and 2 K at 2.90 and 2.93 Å", "O2 and O3": "1 Mo at 1.78 to 1.81 Å, 1 V at 1.98 to 2.05 Å (Mo–O–V 126 to 141°) and 1 K at 2.74 to 3.01 Å", "O4": "1 Mo at 1.77 Å and 1 V at 1.96 Å (Mo–O–V 155°)"}, "shortest_distances_of_other_pairs_Å": {"V–Mo": 3.37, "K–Mo": 3.63, "K–V": 3.85, "Mo–Mo": 3.98}, "lowest_mixture_of_other_formulas": [{"formula": "K2Mo7O20", "space_group": "Pbcm", "share_of_atoms": 0.604, "formation_energy_eV_per_atom": -2.032, "structure_is_from": "the Materials Project"}, {"formula": "K2V3O8", "space_group": "P4bm", "share_of_atoms": 0.271, "formation_energy_eV_per_atom": -2.456, "structure_is_from": "the Materials Project"}, {"formula": "MoO2", "space_group": "P4_2/mnm", "share_of_atoms": 0.062, "formation_energy_eV_per_atom": -2.052, "structure_is_from": "the Materials Project"}, {"formula": "VO2", "space_group": "P2_1/c", "share_of_atoms": 0.062, "formation_energy_eV_per_atom": -2.465, "structure_is_from": "our own calculations"}], "energy_above_that_mixture_meV_per_atom": 3}, "structure": {"cell": {"a": 17.589, "b": 5.749, "c": 9.065, "beta": 119.74}, "sites": [["K", "4e", 0, 0.6714, 0.25], ["V", "4c", 0.25, 0.25, 0], ["Mo", "8f", 0.1488, 0.2231, 0.2654], ["O", "8f", 0.0442, 0.2803, 0.105], ["O", "8f", 0.1464, 0.06, 0.8502], ["O", "8f", 0.1784, 0.4483, 0.4198], ["O", "8f", 0.2205, 0.2197, 0.1809]], "relaxed_in": "r²SCAN+U (U = 1 eV on V and 2.7 eV on Mo)", "before_relaxation": {"source": "a guess, made by putting other elements into another crystal's structure, and relaxing or resizing it with learned potentials", "space_group": "C2/c", "cell": {"a": 17.984, "b": 5.739, "c": 9.243, "beta": 119.77}, "sites": [["K", "4e", 0, 0.672, 0.25], ["V", "4c", 0.25, 0.25, 0], ["Mo", "8f", 0.1474, 0.2243, 0.256], ["O", "8f", 0.0437, 0.2709, 0.1007], ["O", "8f", 0.1514, 0.0572, 0.8483], ["O", "8f", 0.1764, 0.4556, 0.4026], ["O", "8f", 0.2155, 0.2277, 0.169]]}}, "notes_on_the_results": {"notes": ["Through its 6 O, V shares corners with 6 Mo. Through its 4 O, Mo shares corners with 3 V. That count leaves out K.", "Another structure of this formula, one from OQMD in space group P-3m1, lies 5 meV per atom above the crystal, which counts as a tie, and has nearly the same volume.", "The magnetic order is undecided, since the lowest states are too close to rank with confidence.", "Occupations of the d shells' natural orbitals, out of 1 for each spin, with U = 2.7 eV on Mo and 1 eV on V: V, majority 0.97, 0.95, 0.27, 0.21, 0.15 and minority 0.22, 0.19, 0.10, 0.07 × 2; Mo, majority 0.42 × 2, 0.41, 0.39, 0.38 and minority 0.40 × 2, 0.39, 0.38, 0.37.", "The electrons with a U may settle in several states, and this is the lowest that a search found in this cell.", "The band gap is direct, at Γ. Both edges of the gap belong to the majority spin."]}, "run_times": {"relaxation_and_ground_state": ["The learned potential PET-OMat, first guess at the structure, which DFT may not use (24 atoms): 11 s on 4 vCPUs (AMD EPYC).", "r²SCAN+U single point, 6 runs (24 atoms): from 17 s (24 k-points, light settings) to 66 s (24 k-points, spin-polarised) on 4 vCPUs (Intel Xeon), summing to 3.5 min.", "r²SCAN+U single point, 16 runs (spin-polarised): from 7 s (24 atoms, 36 k-points, light settings) to 2.6 min (96 atoms, 32 k-points) on 16 vCPUs, summing to 15 min.", "r²SCAN+U search for the lowest filling of the orbitals, 2 runs (24 atoms, 9 k-points, spin-polarised, light settings): 34 s to 7.4 min each on 4 vCPUs (Intel Xeon).", "r²SCAN+U relaxation (24 atoms, 24 k-points, spin-polarised, 9 steps): 38 s on 16 vCPUs (Intel Xeon).", "r²SCAN+U single point with band energies, 2 runs (24 atoms, 128 k-points, spin-polarised): 48 s (bands at 13 k-points) and 72 s (bands at 74 k-points) on 16 vCPUs (Intel Xeon).", "Together these used 5.4 vCPU-hours."]}}